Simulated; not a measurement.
{"formula": "BaAu2SnS4", "space_group": "C222_1", "property": "point defect", "of": {"defect": "Sb on Sn's site"}, "method": {"name": "HSE06 supercell at one k-point, with the atoms held where r²SCAN+rVV10 left them after a search in PBEsol, and corrected for its size", "program": "VASP 6.6.1, with our DFT code for the band gap and the permittivities, and pydefect 0.10.1 for the correction", "known_error": "Twenty donors' levels were 0.13 eV from measured ones on average, but the eight deeper than 0.1 eV were 0.3 off and the worst 1.2."}, "notes": ["Charges from +1 to −1 were calculated, in a supercell of 48 atoms whose images lie 11.0 Å apart. There, at one mean-value k-point, away from Γ, VASP relaxed 13 defect structures with PBEsol, and then, with r²SCAN+rVV10, the best at each charge that the defect held. A relaxation stops, often at its first step in the second functional, once it is predicted to gain under 4 meV more in the first or 8 meV in the second, and that gain is counted. One that runs out of steps may have up to 50 meV left. The size correction (after Kumagai and Oba) uses a static permittivity of 9.9 to 13.0 by axis.", "Only the nearest neighbours are listed, so longer bonds may be left out."], "caution": "Some of these results are doubtful; see the notes after them.", "structure": {"cell": {"a": 6.709, "b": 10.991, "c": 10.955}, "sites": [["Ba", "4b", 0, 0.2201, 0.25], ["Au", "8c", 0.003, 0.0932, 0.5971], ["Sn", "4a", 0.499, 0, 0], ["S", "8c", 0.2152, 0.3222, 0.0055], ["S", "8c", 0.2137, 0.4885, 0.3202]], "relaxed_in": "r²SCAN+rVV10", "starting_structure": "a calculated one from the Open Quantum Materials Database"}, "values": {"host_band_gap_eV": 1.48, "stable_charges": null, "transition_levels": [{"charges": "+1/-1", "above_valence_band_eV": null, "below_conduction_band_eV": null}]}, "ground_state": {"method": "r²SCAN+rVV10", "program": "our DFT code", "energy_above_hull_meV_per_atom": 0, "magnetic_order": "none"}, "notes_on_the_results": {"notes": ["VASP then ran HSE06 on two of the defect's structures and on the perfect cell, with the atoms held. Those are the states that were stable in r²SCAN or might become so, and the hybrid hasn't tested any other charge. The valence-band top is the perfect cell's highest level, moved by r²SCAN's step from its k-point to the true top, and the gap of 1.5 eV is HSE06's by our DFT code. These values leave out spin–orbit coupling, which narrows the ground state's gap by 0.08 eV.", "As the Fermi level rises through the gap, the defect's charge seems to go from +1 to −1. (+1/−1) isn't settled: at a charge of 0, the search for a trapped hole found only one that has at most a quarter of its orbital on any one atom, and whose depth this method can't give. Such a carrier can still be a small polaron that one atom shares with its neighbours. By r²SCAN or r²SCAN+rVV10, with the self-interaction taken out, most that we examined had over two thirds of their orbital on seven atoms. Whatever that state's energy, the charges +1 and −1 cross 0.56 eV above the valence-band top and 0.91 eV below the conduction-band bottom, so the acceptor level is at least that deep. The charge of +1 may not be stable at all, since the state at a charge of 0 may lie lower.", "Counting from the valence-band top, the study from r²SCAN+rVV10's energies, in the same gap, has (+1/−1) unsettled at 0.50 eV.", "At a charge of +1, it has 4 S at 2.42 to 2.58 Å, where Sn had 4 S at 2.44 Å. At a charge of −1, it has 3 S at 2.50 Å, where Sn had 4 S at 2.44 Å (of which 1 S is now 3.09 Å away), and lies 0.5 Å off the site, and one S atom has moved 1.0 Å away from the defect's site.", "The remaining notes are on the crystal's structure and ground state.", "At its size, the gap in r²SCAN+rVV10 is typically 20 to 40% too narrow, by our tests, and can be under half the real one."]}, "run_times": {"this_property": ["Our DFT code, r²SCAN single point, 2 runs (16 atoms): 16 s (32 k-points) and 35 s (108 k-points) on 4 vCPUs (AMD EPYC).", "Our DFT code, r²SCAN single point with band energies (16 atoms, 32 k-points, bands at 54 k-points): 18 s on 16 vCPUs (AMD EPYC).", "Our DFT code, r²SCAN single point with band energies, 2 runs (16 atoms): 30 s (63 k-points, bands at 4 k-points) and 47 s (32 k-points, bands at 8 k-points) on 4 vCPUs.", "Our DFT code, HSE06 single point with band energies (16 atoms, 63 k-points, bands at 1 k-point): 1.9 min on 32 vCPUs (AMD EPYC).", "Our DFT code, r²SCAN DFPT Γ-point phonons, permittivity and Born charges with their ground state (16 atoms, 75 k-points, further k-points of its own for the field's response): 2.8 min on 16 vCPUs (AMD EPYC).", "pydefect, finite-size charge corrections, 21 runs: 2 to 4 s each on 4 vCPUs (Intel Xeon), summing to 55 s.", "Its runs, timed or not, include those on the perfect crystal, and the semilocal search for the defect's structures."]}}